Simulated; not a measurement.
{"formula": "In2TeS2", "space_group": "I4_1md", "property": "band gap", "method": {"name": "HSE06, without phonons or spin–orbit coupling, but for the values that name the coupling", "program": "dft", "known_error": "In our tests on 150 semiconductors to which it gave 1 to 4 eV, HSE06 missed the measured gap by 0.3 eV on average, and was up to about 1 eV too narrow in ionic ones."}, "notes": ["The change that spin–orbit coupling makes to the gap is from HSE06 made self-consistent with it.", "In our tests on 16 gaps under 4 eV, HSE06 with the coupling was 0.2 eV narrower than measured on average, and it can be 1 eV narrower in an ionic crystal.", "Coordinates of k are in the reciprocal axes of the conventional cell."], "values": {"band_gap_eV": 2.51, "gap_type": "direct", "valence_top_at": "Γ", "conduction_bottom_at": "Γ", "least_direct_gap_eV": 2.51, "band_gap_with_spin_orbit_eV": 2.38, "least_direct_gap_with_spin_orbit_eV": 2.38}, "structure": {"cell": {"a": 7.529, "c": 10.933}, "sites": [["In", "8b", 0, 0.2285, 0], ["Te", "4a", 0, 0, 0.5844], ["S", "8b", 0, 0.2554, 0.2255]], "relaxed_in": "r²SCAN+rVV10", "starting_structure": "a calculated one, made by putting other elements into a structure from the Materials Project or the Crystallography Open Database and relaxing it with the learned potential PET-OMat"}, "ground_state": {"method": "r²SCAN+rVV10", "program": "dft", "energy_above_hull_meV_per_atom": 34, "band_gap_eV": 2.01, "band_gap_with_spin_orbit_eV": 1.92, "magnetic_order": "none"}, "notes_on_the_results": {"notes": ["The valence bands are as high at a point near k = (0.33, 0.33, 0), to within 0.01 eV."]}, "run_times": {"this_property": ["HSE06 single point with band energies, 2 runs (10 atoms, bands at 1 k-point): 22 s (3×3×3 k-mesh) and 26 s (16 k-points) on 16 vCPUs.", "HSE06+SOC single point with band energies (10 atoms, 16 k-points, bands at 1 k-point): 1.7 min on 16 vCPUs (AMD EPYC).", "Together these used 39 vCPU-minutes."]}}